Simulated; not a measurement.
{"formula": "SnTeSe4", "space_group": "C2/m", "property": "Seebeck coefficient against doping and temperature", "of": {"carriers": "electrons"}, "method": {"name": "Boltzmann equation at a constant relaxation time, on HSE06's bands with spin–orbit coupling, as our own script fitted them to its levels and r²SCAN's", "program": "The DFT code and BoltzTraP2 26.3.1", "known_error": "In our tests on 16 doped crystals with gaps under 1 eV in r²SCAN, it missed 66 measured coefficients by 20 μV/K in the median, and nine in ten by under 70."}, "notes": ["BoltzTraP2 interpolated the bands from 681 k-points that symmetry leaves distinct, and misses further points near the edges by about 1 meV.", "The undoped values hang on the gap, and the coefficient above all on the assumption that electrons and holes have the same relaxation time. At 300 K they hold only for a perfect crystal, since a real one's defects can outnumber so few carriers.", "Each mass is that of one parabolic band with as many electrons and the same conductivity or Seebeck coefficient. Those are of the electrons alone, and count the undoped crystal's own among them.", "The values without an axis are for grains of all orientations side by side. In so low a symmetry the axes are the conductivity's principal ones, which are found anew at each doping and temperature.", "While one sign of carrier conducts, the coefficient depends on how the relaxation time changes with energy, and not on its length. The second set of values has scattering in proportion to the density of states, which in doped crystals missed measurements by more, nearly always falling short, and sometimes had the wrong sign.", "Doping only moves the Fermi level in the static crystal's bands, which is crude at 10²¹ per cm³. Phonon drag and polarons are left out, and whether the crystal can be so doped or so heated isn't calculated."], "caution": "The crystal's structure or ground state is in some doubt; see the notes after the results.", "values": {"net_doping_per_cm3": [1e+18, 1e+19, 1e+20, 1e+21], "seebeck_coefficient_microvolt_per_K": {"300 K": [-445, -254, -109, -28], "600 K": [-381, -362, -187, -58], "900 K": [-112, -287, -236, -84]}, "seebeck_coefficient_with_scattering_by_density_of_states_microvolt_per_K": {"300 K": [-377, -189, -56, -13], "600 K": [-372, -283, -117, -21], "900 K": [-191, -267, -164, -32]}, "seebeck_coefficient_by_axis_microvolt_per_K": {"best conducting": {"300 K": [-444, -254, -109, -28], "600 K": [-466, -363, -187, -56], "900 K": [-19, -348, -236, -81]}, "second": {"300 K": [-456, -266, -122, -32], "600 K": [-303, -379, -203, -63], "900 K": [-264, -248, -251, -89]}, "third": {"300 K": [-433, -242, -92, -18], "600 K": [-328, -332, -155, -45], "900 K": [-13, -216, -200, -76]}}, "conductivity_over_relaxation_time_1e18_per_ohm_m_s": {"300 K": [0.074, 0.74, 7.2, 61], "600 K": [0.1, 0.72, 7.0, 59], "900 K": [0.67, 0.97, 6.7, 55]}, "conductivity_over_relaxation_time_by_axis_1e18_per_ohm_m_s": {"best conducting": {"300 K": [0.11, 1.1, 10, 87], "600 K": [0.14, 1.0, 10, 84], "900 K": [0.84, 1.3, 9.6, 78]}, "second": {"300 K": [0.062, 0.63, 6.9, 76], "600 K": [0.11, 0.7, 7.2, 73], "900 K": [0.77, 1.1, 7.3, 68]}, "third": {"300 K": [0.053, 0.52, 4.4, 19], "600 K": [0.064, 0.43, 3.8, 19], "900 K": [0.39, 0.53, 3.2, 18]}}, "undoped_seebeck_coefficient_microvolt_per_K": {"300 K": -116, "600 K": -91, "900 K": -79}, "undoped_seebeck_coefficient_with_scattering_by_density_of_states_microvolt_per_K": {"300 K": -298, "600 K": -208, "900 K": -172}, "undoped_seebeck_coefficient_by_axis_microvolt_per_K": {"best conducting": {"300 K": 217, "600 K": 72, "900 K": 17}, "second": {"300 K": -478, "600 K": -318, "900 K": -242}, "third": {"300 K": -114, "600 K": -19, "900 K": 20}}, "undoped_conductivity_over_relaxation_time_1e18_per_ohm_m_s": {"300 K": 0.00023, "600 K": 0.07, "900 K": 0.65}, "undoped_conductivity_over_relaxation_time_by_axis_1e18_per_ohm_m_s": {"best conducting": {"300 K": 0.00027, "600 K": 0.087, "900 K": 0.83}, "second": {"300 K": 0.00025, "600 K": 0.077, "900 K": 0.73}, "third": {"300 K": 0.00016, "600 K": 0.046, "900 K": 0.39}}, "undoped_carriers_of_each_sign_per_cm3": {"300 K": 1700000000000000.0, "600 K": 5.8e+17, "900 K": 5.8e+18}, "fermi_level_above_the_conduction_band_bottom_eV": {"300 K": [-0.07, 0.0, 0.11, 0.37], "600 K": [-0.18, -0.07, 0.08, 0.36], "900 K": [-0.21, -0.15, 0.03, 0.34]}, "conductivity_mass_in_electron_masses": {"300 K": [0.38, 0.38, 0.39, 0.47], "600 K": [0.39, 0.39, 0.4, 0.48], "900 K": [0.41, 0.42, 0.42, 0.51]}, "seebeck_mass_in_electron_masses": {"300 K": [0.69, 0.7, 0.86, 0.95], "600 K": [0.84, 0.85, 0.92, 0.98], "900 K": [0.92, 0.92, 0.95, 0.98]}, "highest_power_factor_over_relaxation_time_1e10_W_per_m_K2_s": {"300 K": 9.4, "600 K": 28, "900 K": 48}, "doping_at_that_power_factor_per_cm3": {"300 K": 2e+20, "600 K": 3e+20, "900 K": 4e+20}, "seebeck_coefficient_at_that_power_factor_microvolt_per_K": {"300 K": -78, "600 K": -124, "900 K": -144}, "with_a_coefficient_of_at_least_100_microvolt_per_K": {"highest_power_factor_over_relaxation_time_1e10_W_per_m_K2_s": {"300 K": 8.9}, "doping_at_that_power_factor_per_cm3": {"300 K": 1e+20}, "seebeck_coefficient_at_that_power_factor_microvolt_per_K": {"300 K": -101}}, "gap_of_these_bands_eV": 0.47}, "structure": {"cell": {"a": 12.688, "b": 3.883, "c": 6.71, "beta": 100.12}, "sites": [["Sn", "2a", 0, 0, 0], ["Te", "2d", 0, 0.5, 0.5], ["Se", "4i", 0.1316, 0, 0.3676], ["Se", "4i", 0.3716, 0, 0.114]], "relaxed_in": "r²SCAN+rVV10", "starting_structure": "a calculated one from the Open Quantum Materials Database"}, "ground_state": {"method": "r²SCAN+rVV10", "program": "dft", "energy_above_hull_meV_per_atom": 15, "magnetic_order": "none"}, "notes_on_the_results": {"notes": ["The bands are r²SCAN's, corrected by a fit to HSE06's own levels at 48 k-points. Near the edges the fit misses a point that is left out of it by about 5 meV, on average.", "The bands have a gap of 0.47 eV, against a gap of 0.23 eV in r²SCAN with spin–orbit coupling. HSE06 was made self-consistent on a thin k-mesh, which can widen a narrow gap by about 0.05 eV.", "Within 0.3 eV of their bottom, the conduction bands have minima at a point near k = (0.01, 0.52, −0.5) (2 valleys), at the zone-boundary point k = (1, 0, −0.5) (one valley, 0.07 eV higher) and at a point near k = (0.33, 0, 0) (2 valleys, 0.13 eV higher). Here k is in the reciprocal axes of the conventional cell. Valleys with a barrier of under 15 meV between them count as one.", "The undoped crystal's own electrons and holes change the coefficient by 10 μV/K or more up to 10¹⁸ per cm³ at 600 K and up to 10¹⁹ at 900 K, and the second set's often at heavier doping and lower temperature too. Those values hang on the gap, and on giving electrons and holes the same relaxation time.", "The highest power factor is sought among the dopings of 10¹⁷ to 10²¹ per cm³ that give the coefficient the carriers' own sign, and leave the Fermi level within 0.5 eV of the gap. At 300 K its coefficient is under 100 μV/K in size, so the carriers' own conduction of heat would leave a poor thermoelectric.", "The remaining notes are on the crystal's structure and ground state.", "The crystal's relaxation began in space group P-1 with 6 atoms in the primitive cell, and ended within 0.03 Å of the higher symmetry of space group C2/m.", "In r²SCAN+rVV10, a gap as narrow as this crystal's is often half the real one, or less."]}, "run_times": {"this_property": ["r²SCAN single point, 2 runs (6 atoms): 13 s (60 k-points) and 32 s (264 k-points) on 4 vCPUs (AMD EPYC).", "r²SCAN single point with band energies (6 atoms, 128 k-points, bands at 429 k-points): 12 s on 16 vCPUs (AMD EPYC).", "r²SCAN single point with band energies, 2 runs (6 atoms, 128 k-points): 23 s (bands at 30 k-points) and 24 s (bands at 59 k-points) on 4 vCPUs (AMD EPYC).", "r²SCAN+SOC single point with band energies, 8 runs (6 atoms, 128 k-points): from 17 s (bands at 16 k-points) to 41 s (bands at 133 k-points) on 16 vCPUs (Intel Xeon), summing to 4.2 min.", "Gaussian-process model of a hybrid's correction to the bands, 3 runs: 2 s each on 4 vCPUs (AMD EPYC), summing to 6 s.", "HSE06+SOC single point with band energies, 2 runs (6 atoms, 30 k-points, light settings): 33 s (bands at 14 k-points) and 37 s (bands at 18 k-points) on 16 vCPUs (AMD EPYC).", "BoltzTraP2, band interpolation and Boltzmann transport (6 atoms, 5 bands, 681 irreducible k-points): 14 s on 4 vCPUs (AMD EPYC).", "BoltzTraP2, band interpolation and search for valleys (6 atoms, 5 bands, 681 irreducible k-points): 11 s on 4 vCPUs (AMD EPYC).", "Together these used 98 vCPU-minutes."]}}